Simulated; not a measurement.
{"formula": "Tl2TiBr5Cl", "space_group": "I4mm", "property": "band gap", "method": {"name": "HSE06, without phonons or spin–orbit coupling, but for the values that name the coupling", "program": "dft", "known_error": "We have no test on such crystals, and in our tests on other compounds of early transition metals HSE06 was usually wider than the measured gap, mostly an edge of absorption, by 0.4 to 1.0 eV."}, "notes": ["The change that spin–orbit coupling makes to the gap is from HSE06 made self-consistent with it.", "In our tests on five halides of Tl or Pb, HSE06's gap with the coupling was 0.4 to 1.0 eV narrower than the measured one.", "Coordinates of k are in the reciprocal axes of the conventional cell."], "values": {"band_gap_eV": 2.45, "gap_type": "indirect", "valence_top_at": "zone-boundary point k = (0.5, 0.5, 0)", "conduction_bottom_at": "Γ", "least_direct_gap_eV": 2.49, "least_direct_gap_at": "Γ", "band_gap_with_spin_orbit_eV": 2.37, "gap_type_with_spin_orbit": "direct, or nearly so", "least_direct_gap_with_spin_orbit_eV": 2.37}, "structure": {"cell": {"a": 7.256, "c": 9.91}, "sites": [["Tl", "4b", 0, 0.5, 0], ["Ti", "2a", 0, 0, 0.2539], ["Br", "2a", 0, 0, 1.0021], ["Br", "8c", 0.2446, 0.2446, 0.2496], ["Cl", "2a", 0, 0, 0.4872]], "relaxed_in": "r²SCAN+rVV10", "starting_structure": "a calculated one from the Alexandria database"}, "ground_state": {"method": "r²SCAN+rVV10", "program": "dft", "energy_above_hull_meV_per_atom": 5, "band_gap_eV": 1.59, "band_gap_with_spin_orbit_eV": 1.53, "magnetic_order": "none"}, "run_times": {"this_property": ["HSE06 single point with band energies (9 atoms, 75 k-points, bands at 6 k-points): 34 s on 16 vCPUs (Intel Xeon).", "HSE06 single point (9 atoms, 16 k-points): 7 s on 16 vCPUs (Intel Xeon).", "HSE06+SOC single point (9 atoms, 16 k-points): 56 s on 16 vCPUs (Intel Xeon).", "Together these used 26 vCPU-minutes."]}}